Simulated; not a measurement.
{"formula": "KAg3Br6", "space_group": "Cmmm", "property": "Bader charges", "method": {"name": "r²SCAN+rVV10, with Bader's analysis of the density", "program": "our DFT code", "known_error": "In our tests on over 100 crystals, our DFT code's and VASP's mean charges of an element differed by 0.01 e in the median, and by about 0.3 e at most, in perchlorates, where our DFT code's match a calculation with all the electrons."}, "notes": ["Sites are numbered by element in the order of the structure's list, and are given only where an element's atoms differ by 0.05 e or more.", "A Bader charge is not an oxidation state: in a salt it's usually smaller, and in an alloy it also counts how the atoms share the space.", "Our own script averages the atoms' charges, and gives any maximum of the density on a bond between two like atoms of a non-metal or metalloid to those atoms.", "Electrons between the atoms, as in an electride, count as an atom's unless the density has a maximum there."], "caution": "The crystal's structure or ground state is in some doubt; see the notes after the results.", "structure": {"cell": {"a": 9.692, "b": 14.321, "c": 4.204}, "sites": [["K", "2a", 0, 0, 0], ["Ag", "2b", 0.5, 0, 0], ["Ag", "4f", 0.25, 0.25, 0.5], ["Br", "4j", 0, 0.1771, 0.5], ["Br", "8p", 0.1907, 0.3767, 0]], "relaxed_in": "r²SCAN+rVV10", "starting_structure": "a calculated one from the Alexandria database"}, "values": {"mean_charges_e": {"K": 0.85, "Ag": 0.62, "Br": -0.45}, "charges_of_unlike_sites_e": {"Br1": -0.5, "Br2": -0.42}, "mean_basin_volumes_Å3": {"K": 21.9, "Ag": 20.4, "Br": 34.3}}, "ground_state": {"method": "r²SCAN+rVV10", "program": "our DFT code", "energy_above_hull_meV_per_atom": 39, "magnetic_order": "none"}, "notes_on_the_results": {"notes": ["The remaining notes are on the crystal's structure and ground state.", "By the formula's charges, there are holes on its Ag or its anions, which r²SCAN+rVV10 may spread too far. So the real crystal may have moments or a gap, as most other salts with such holes do in our calculations."]}, "run_times": {"this_property": ["Our DFT code, r²SCAN+rVV10 single point with Bader charges (10 atoms, 300 k-points): 19 s on 16 vCPUs (Intel Xeon)."]}}